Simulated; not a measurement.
{"formula": "La6MnSb2", "space_group": "P-62m", "property": "magnetocrystalline anisotropy and orbital moments", "method": {"name": "r²SCAN with spin–orbit coupling, in the projected form, by second variation, summed by tetrahedra", "program": "dft", "known_error": "On 20 ferromagnetic metals in our tests, given their measured structures and orders, it had the measured easy direction for 16 and the anisotropy constant within a factor of two for 10, but another order can reverse its sign. r²SCAN has no unique form for spins that can tilt. On 60 random magnets with small cells, in the DFT code but with smearing, older PAW data and coarser k-meshes, the spin–orbit part in its multicollinear form, which we trust less, differed from the projected form's by a median of 21%, and had the other sign for 6. In the projected form, second variation came within 10% of self-consistent runs for 56 of the 58 of those that had both."}, "notes": ["The anisotropy is for 0 K, and includes the dipolar energy. We haven't tested the orbital moments against measurements.", "An element's sites are numbered as they come in the structure.", "The remaining notes are on the crystal's structure and ground state.", "r²SCAN+rVV10 can give a metal moments that are too large, or that the real one lacks, and can choose the wrong order."], "caution": "The crystal's structure or ground state is in some doubt; see the notes after the results.", "values": {"anisotropy_constant_MJ_per_m3": -0.034, "anisotropy_energy_meV_per_magnetic_atom": -0.062, "easy_plane_at_right_angles_to": "c", "direction_is_clear_of_the_k_point_error": false, "orbital_moments_μB": {"spins along c": {"La1": -0.033, "La2": -0.013, "Mn": -0.012}, "spins along a": {"La1": -0.025, "La2": -0.016, "Mn": -0.018}}}, "structure": {"cell": {"a": 8.626, "c": 4.568}, "sites": [["La", "3f", 0.4146, 0, 0], ["La", "3g", 0.7576, 0, 0.5], ["Mn", "1a", 0, 0, 0], ["Sb", "2d", "1/3", "2/3", 0.5]], "relaxed_in": "r²SCAN+rVV10", "starting_structure": "a calculated one from the Alexandria database"}, "ground_state": {"method": "r²SCAN+rVV10", "program": "dft", "energy_above_hull_meV_per_atom": 33, "magnetic_order": "ferrimagnetic", "kind_of_order_is_decided_in_this_method": false}, "notes_on_the_results": {"notes": ["Spin–orbit coupling is added to the collinear state by second variation. In r²SCAN the spin moments within atomic spheres are La1 0.41, La2 0.33, Mn −4.06 μB. The magnetic atoms are taken to be those of Mn.", "The spins come out lying in the plane at right angles to c. Along c they cost 0.062 meV per magnetic atom more, so K = −0.034 MJ/m³, to within about 0.050 from the k-points and how they are summed. K is too near its error, so which direction is easier isn't settled.", "In meV per magnetic atom, the energy along a less that along c is made of −0.155 from spin–orbit coupling in second variation with smearing, +0.085 from removing the smearing and +0.007 from the dipolar fields between the atoms (without a sample's shape). Half the change in each element's spin–orbit energy is La −0.128, Mn −0.038, Sb −0.038. That splits what two elements cause together equally between them, and would add up to the first part if second order were exact. The shares leave out what removing the smearing adds, so they are at best a rough guide to which element causes the anisotropy.", "Orbital moments are means over a site's atoms, projected on orthogonalised (Löwdin) atomic orbitals, in second variation, and positive where parallel to the atom's spin.", "The dipolar part is summed over the spin density of the run without spin–orbit coupling. It leaves out each atom's field on itself, taking an atom to be all the points that lie nearest to it. With touching spheres as the atoms, it would be +0.003 meV per magnetic atom, in place of +0.007.", "In its projected form, r²SCAN sees the spin density only along the direction that is being tested, so a tilt of the spins away from that direction has no exchange field.", "The finest k-mesh has 1,600 points. The directions' energies are summed on it by tetrahedra, which have no smearing but converge more slowly with the k-mesh. The density, the spin and orbital moments and the elements' shares have a Gaussian smearing of 0.1 eV. The PAW data and the cutoff, of 528 eV, are the defaults of the DFT code.", "The remaining notes are on the crystal's structure and ground state.", "The magnetic order is undecided, since the lowest states are too close to rank with confidence."]}, "run_times": {"this_property": ["r²SCAN single point (9 atoms, 200 k-points, spin-polarised): 2.4 min on 4 vCPUs (Intel Xeon).", "NumPy and SciPy, dipolar sum over the spin density: 16 s on 4 vCPUs (Intel Xeon).", "r²SCAN single point with force-theorem magnetic anisotropy, continued from the converged state (9 atoms, 200 k-points, 1,600-point k-mesh for the non-self-consistent bands, spin-polarised): 15 min on 4 vCPUs (Intel Xeon).", "Together these used 69 vCPU-minutes."]}}